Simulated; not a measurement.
{"step": "Al(CH3)2Cl* → Al(CH3)2* + Cl*", "covered_by": "dmbd*, 3 in the cell, or 1.9 a nm²", "abbreviations": {"dmbd": "2,3-dimethylbutadiene, C6H10"}, "face": "RuAl(100)", "about": "Part of a network of reactions for the thermal atomic layer deposition of RuAl on itself. The slab was cut from the crystal at rev-vdW-DF2's lattice (a = 2.993 Å), and is 8.8 Å thick, with its lowest 57% of atoms held and Al outermost. In rev-vdW-DF2 it had the lowest surface energy of 8 endings of 5 low-index faces that aren't polar, each in its smallest cell, at chemical potentials midway between those of the film's equilibria with its two neighbouring solids. In rev-vdW-DF2's tests of this slab with Cl, CO and an adatom, a finer k-mesh than the energies' moved an energy of adsorption by up to 0.02 eV (0.9%), a wider cell (where the site was the same) by 0.02 eV (0.9%), and more held layers by 0.02 eV (1.2%), where the percentages are of those energies' mean size.", "method": "Plane-wave PAW DFT in our DFT code. rev-vdW-DF2 made the structures and vibrations, from starts that learned potentials proposed, and r²SCAN+rVV10, optB88-vdW and RPBE are single points on those structures. optB88-vdW is close kin to rev-vdW-DF2, so their agreement shows little. RPBE has no dispersion, so it binds large fragments too weakly, to the slab and to each other. A star marks what is adsorbed. Energies are electronic, with no zero-point energy unless they say so. PET-MAD ran with D3 dispersion. The slab is Al72Ru54, with its lowest 72 atoms held, in a cell of 1.61 nm² by 27.5 Å, with a dipole correction. Its k-mesh is 2×2 shifted for structures and 3×3 for energies, which are extrapolated from a Gaussian smearing of 0.2 eV. Each energy had a search for lower electronic states. rev-vdW-DF2's also tested for a magnet, and the other methods have spin only where it found one. In a bond or a structure the slab's atoms are marked (s) and the layer's (l), and z is from the slab's highest atom under the layer alone. Atoms count as bonded within 1.22 times the sum of their covalent radii plus 0.1 Å, and hollows of different stacking aren't told apart. Wavenumbers are with the slab held still, so by the reduced mass the stretch of a bond to one of its atoms is too low, by up to about half where that atom is much the lighter. The layer is held still too, so the stretch of a heavy atom's bond to one of its light atoms can be several times too low. The layer's copies are spectators, and whatever the equation names is added to them. Every structure has that same count, which stay whole on the slab but are arranged anew, and its energy is taken against the layer alone, as its own search arranged it, which needn't be the lowest way. What is added can squeeze the spectators into the rest of a small cell, which can cost more than on a wide face at this coverage. Only a metal atom that is added, bare or in a complex, may bond to spectators, and not if one of its ligands is their like. Any other bond to one counts as another species, and so as another step. Whether such a layer would form, or last at a process's temperature, isn't tested here. Each reactant and product is at its lowest found, in a cell of its own with the whole layer. But Al(CH3)2Cl* was sought by landing the free molecule, so a lower form may lie behind a barrier. A path may pass through such a form, and the values still count from the given one.", "the_layer_alone_in_rev-vdW-DF2": {"copies_by_their_bonds": {"C to 1 Al (×3)": 2, "C to 1 Al (×2)": 1}}, "search": "The learned potential PET-MAD began 18 scans and 40 guesses with the bonds half made, tried tops in 64 further arrangements of the spectators, and refined the lowest. DFT tried 3 of its lowest paths, and a lower one may exist. Moves between sites, of the spectators too, are taken to be faster than the step.", "known_errors": ["Against 15 barriers of small molecules on Ru, Rh, Ir and NiAl, derived from measurements (three are those of functionals that match molecular beams, one of them RPBE), the mean absolute error was 0.41 eV (46% of the mean size) in rev-vdW-DF2, 0.50 (55%) in r²SCAN+rVV10, 0.35 (39%) in optB88-vdW and 0.16 (18%) in RPBE. On average rev-vdW-DF2 put the 7 from the gas 0.56 eV (77%) too low, the 5 splittings on the surface 0.29 eV (31%) too low and the 3 recombinations 0.28 eV (22%) too high. In rev-vdW-DF2, 29 differences between them of over 0.2 eV (0.87 on average) were 58% off, and 86% had the right sign. So rev-vdW-DF2 missed our pass mark (0.2 eV and 25%, with differences under 50% off and 85% right in sign). RPBE met it. Trends between faces are barely tested. No measured case had a halogen, a precursor or a large ligand, or was on Mo or a silicide.", "In all 26 whole reactions that were checked against tabulated enthalpies (of metal halides, carbonyls and RuO₄), all four methods put the way from the gaseous precursor to the film too far uphill, by a mean 1.6 to 1.9 eV a molecule (47% to 57% of the mean size). Their spread doesn't show this error, and how it's shared among the steps is unknown.", "That check is of clean faces. Among spectators only two values were checked, water's binding among O on Ru and CO's barrier to burning among O on Rh (with 0.44 of a layer, against the measured 0.5), and the mean absolute error was 0.18 eV (20% of the mean size) in rev-vdW-DF2, 0.33 (37%) in r²SCAN+rVV10, 0.18 (21%) in optB88-vdW and 0.27 (30%) in RPBE. These are too few for a pass.", "A lower arrangement may exist. A fragment that is no step's reactant has seldom had such a start.", "Of 161 random states and tops on covered faces, a search twice as long from another seed found one lower by over 0.1 eV for 29 (18%), by 1.12 eV at most, and only a higher one for 25. It found one for 1 of the 2 that had none.", "In 14 random cases with no spin in the narrower cells, VASP's r²SCAN+rVV10 gave the saddles' heights over their two ends within 0.008 eV of this program's on average (1.0% of their mean size), and 0.04 eV at worst."], "outcome": "The top is a saddle that was converged on DFT's forces, with a negative curvature along its mode. DFT relaxations from its two sides gave the structures before and after it. Those could stop at 0.05 eV/Å, so either may be a shelf and no true minimum.", "top_above_the_reactants_eV": {"covered": {"rev-vdW-DF2": 0.77, "r²SCAN+rVV10": 0.91, "optB88-vdW": 0.68, "RPBE": 0.2, "range": "0.71 eV, 111% of their mean size (0.23 eV without RPBE)"}, "clean": {"rev-vdW-DF2": 0.54, "r²SCAN+rVV10": 0.67, "optB88-vdW": 0.51, "RPBE": 0.46}}, "top_above_the_free_molecule_eV": {"covered": {"rev-vdW-DF2": -0.82, "r²SCAN+rVV10": -0.9, "optB88-vdW": -0.95, "RPBE": 0.16, "range": "1.11 eV, 157% of their mean size (0.13 eV without RPBE)", "signs": "differ, but only by RPBE's"}, "clean": {"rev-vdW-DF2": -1.24, "r²SCAN+rVV10": -1.28, "optB88-vdW": -1.28, "RPBE": -0.42}}, "rise_of_the_top_from_the_clean_face_eV": {"rev-vdW-DF2": 0.42, "r²SCAN+rVV10": 0.38, "optB88-vdW": 0.32, "RPBE": 0.58, "range": "0.26 eV, 61% of their mean size (0.10 eV without RPBE)", "signs": "agree"}, "entrance": "PET-MAD pressed the molecule through the layer onto the slab and lifted it off in several ways, and DFT relaxed only the highest point of the lowest one or two, with the height of its centre held and springs that keep its bonds from stretching far, which can raise it. A point whose layer then moved by over 0.8 Å is passed over, so the easiest way in may be lower. It lay 5.0 Å from the slab, and at -0.24 eV against the free molecule in rev-vdW-DF2. So no clear barrier over the gas was seen, but the potential may hide one further in. The layer moved by up to 0.5 Å in that relaxation, so a point further in may lie higher.", "rates": {"about": "By transition-state theory, at kT/h over the highest in free energy of the top and the two sides, with no tunnelling, diffusion or count of equivalent paths. Where two fragments meet, a constant is per site, and is to be multiplied by both coverages. The adsorbate's atoms vibrate harmonically on a rigid slab, with imaginary modes and those under 50 cm⁻¹ raised to that, which understates the entropy of what is loosely bound. They leave out the layer's own vibrations and the entropy of its arrangements. The products apart have no energy here, so no rise to them is counted.", "°C": [200, 300, 400], "forward": {"rev-vdW-DF2_zero_point_change_to_the_top_eV": -0.03, "rev-vdW-DF2_prefactor_over_the_top_at_300_°C_per_s": "9.0e+12", "log10_rate_constant_per_s": {"rev-vdW-DF2": [4.9, 6.4, 7.4], "r²SCAN+rVV10": [3.5, 5.2, 6.4], "optB88-vdW": [5.9, 7.2, 8.0], "RPBE": [11.1, 11.4, 11.7], "range": [7.6, 6.2, 5.3], "range_without_RPBE": [2.4, 2.0, 1.6]}}, "from_the_gas": {"about": "Of an ideal gas that is trapped at every collision, and then either leaves or takes this step, on 15 sites a nm². It assumes a free way to where the path begins, which may be a ready hole in the layer, so the real chance may be orders of magnitude lower.", "collisions_per_site_and_s_at_10_Pa": [8400.0, 7600.0, 7000.0], "log10_chance_per_collision_if_the_way_in_is_free": {"rev-vdW-DF2": [0.0, -0.2, -0.8], "r²SCAN+rVV10": [0.0, 0.0, -0.3], "optB88-vdW": [0.0, 0.0, -0.2], "RPBE": [-8.9, -8.4, -8.0], "range": [8.9, 8.4, 7.8], "range_without_RPBE": [0.0, 0.2, 0.6]}}}, "in_rev-vdW-DF2": {"apart": {"Al(CH3)2Cl*": "Al to 4 Al and 1 Ru; C to 1 Al; Cl to 1 Al", "Al(CH3)2*": "Al to 4 Al and 1 Ru; C to 1 Al; Al to a spectator's C"}, "along_the_path": {"before": {"eV_against_the_top_on_the_structures_mesh": -0.06, "parting_Al1–Cl10_Å": 2.52, "bonded": "Al to 4 Al and 1 Ru; C to 1 Al; Cl to 1 Al"}, "top": {"eV_against_the_top_on_the_structures_mesh": 0.0, "parting_Al1–Cl10_Å": 3.16, "bonded": "Al to 4 Al and 1 Ru; C to 1 Al; Cl to 1 Al"}, "after": {"eV_against_the_top_on_the_structures_mesh": -0.04, "parting_Al1–Cl10_Å": 3.86, "bonded": "Al to 4 Al and 1 Ru; C to 1 Al; Cl to 2 Al"}}, "at_the_top": {"bonds_to_the_slab_Å": {"Al1–Ru(s)": [2.54], "Al1–Al(s)": [2.63, 2.74, 2.86, 2.98], "C2–Al(s)": [2.35], "Cl10–Al(s)": [2.35]}, "own_bonds_Å": {"Al1–C2": 2.08, "Al1–C6": 1.98}, "bader_charge_e": -0.34, "bader_charges_e": {"Al1": 2.04, "C2": -0.86, "C6": -0.71, "Cl10": -0.84}, "work_function_eV": {"the_layer_alone": 3.53, "with_it": 3.95}, "wavenumbers_cm-1": "13 88 104 136 157 180 180 208 211 219 230 282 478 541 610 619 663 664 1180 1201 1373 1389 1396 1399 2895 2930 2947 3000 3002 3028", "to_the_nearest_spectators_Å": ["H4–H(l) 2.28", "H5–H(l) 2.43", "Al1–C(l) 2.90"], "structure_Å": "Al1 0.00 0.00 1.46; C2 0.18 1.92 2.22; H3 -0.61 1.86 2.99; H4 0.14 2.98 1.90; H5 1.17 1.83 2.71; C6 -0.34 -1.20 2.99; H7 -1.42 -1.39 3.10; H8 0.01 -0.73 3.93; H9 0.16 -2.18 2.92; Cl10 -3.07 0.58 1.97; Ru(s) -0.04 -0.15 -1.07; Al(s) -2.36 -0.14 -0.16; Al(s) 2.29 -0.20 -0.04; Al(s) -0.03 -2.42 -0.28; Al(s) -0.03 2.11 -0.10; H(l) 0.16 5.21 2.40; H(l) 2.45 3.72 3.55; C(l) 2.83 -0.38 1.99"}}, "notes": ["Some of the clean face's values are from a cell of another width."], "doubts": ["Some of these results are doubtful; see the notes after them."], "notes_on_the_results": {"doubts": ["Al(CH3)2* had the program's warning on its electronic state: density in vacuum.", "On a rigid slab the saddle has no imaginary mode, so its lowest one is left out of the rates."]}, "run_times": ["a search for a fragment's layers with the learned potential PET-MAD (270 atoms): 7,916 s on 16 vCPUs (AMD EPYC).", "anneals by molecular dynamics, and relaxations with a learned potential, and not DFT (174 atoms): 69 s on one shared H100.", "relaxations with a learned potential, and not DFT (174 atoms): 2 s on one shared H100.", "rev-vdW-DF2 relaxation of a slab in our DFT code, 4 runs (174 atoms): 307 to 465 s each on 16 vCPUs (AMD EPYC).", "rev-vdW-DF2 single point on a slab in our DFT code, with a search for lower electronic states, 3 runs (174 to 184 atoms): 55 to 382 s each on 16 vCPUs (AMD EPYC).", "a search for a fragment's poses with the learned potential PET-MAD (136 atoms): 870 s on 16 vCPUs (AMD EPYC).", "a search for a step's saddles with the learned potential PET-MAD, 2 runs (136 to 184 atoms): 2,545 to 2,955 s each on 16 vCPUs (Intel Xeon).", "a search for a fragment's poses among spectators with the learned potential PET-MAD (184 atoms): 2,959 s on 16 vCPUs (Intel Xeon).", "rev-vdW-DF2 search for a saddle and its ends in our DFT code, with the learned potential PET-MAD choosing the steps (184 atoms): 1,209 s on 16 vCPUs (AMD EPYC).", "r²SCAN+rVV10 single point on a slab in our DFT code, with a search for lower electronic states, 2 runs (174 to 184 atoms): 233 to 285 s each on 16 vCPUs (AMD EPYC).", "optB88-vdW single point on a slab in our DFT code, with a search for lower electronic states, 2 runs (174 to 184 atoms): 110 to 125 s each on 16 vCPUs (AMD EPYC).", "RPBE single point on a slab in our DFT code, with a search for lower electronic states, 2 runs (174 to 184 atoms): 66 to 84 s each on 16 vCPUs (AMD EPYC).", "rev-vdW-DF2 force constants of an adsorbate by finite differences in our DFT code, 2 runs (184 atoms): 1,279 to 1,370 s each on 16 vCPUs (AMD EPYC, Intel Xeon)."]}